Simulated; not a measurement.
{"formula": "Mg2Pt3O8", "space_group": "R-3m", "property": "electronic permittivity and Born charges", "method": {"name": "HSE06 perturbation theory, with the ions held, on the structure from r²SCAN", "program": "dft", "known_error": "In our tests of HSE06 on 19 crystals without moments, the electronic permittivity was typically 2% from the measured one, and at worst 35% too low."}, "notes": ["The indices and the reflectance, at normal incidence, hold well below the gap and above the vibrations, and the polarisability is by Clausius and Mossotti's relation. A single permittivity is a mean over directions, and the single index and the reflectance follow from the mean electronic permittivity. The principal indices are listed lowest first, and the birefringence is their spread.", "Tensors have x along a and y in the plane of a and b, and a Born tensor is that of the atom at its site's listed position, with a row for each direction of the field. An element's sites are numbered in the structure's order.", "The structure's stability wasn't tested in HSE06.", "The values leave out spin–orbit coupling.", "The remaining notes are on the crystal's structure and ground state.", "In our tests on compounds of Rh, Ir, Pd, Pt or Au with oxygen or a halogen, the gap in r²SCAN was typically 30 to 50% narrower than HSE06's, which may itself be too wide."], "structure": {"cell": {"a": 6.018, "c": 14.593}, "sites": [["Mg", "6c", 0, 0, 0.353], ["Pt", "9d", 0.5, 0, 0.5], ["O", "6c", 0, 0, 0.0983], ["O", "18h", 0.1521, 0.8479, 0.2457]], "relaxed_in": "r²SCAN", "starting_structure": "a calculated one, made by putting other elements into a structure from the Materials Project or the Crystallography Open Database and relaxing it with the learned potential PET-OMat"}, "values": {"electronic_permittivity": 4.9, "refractive_index": 2.21, "principal_refractive_indices": [1.908, 2.352, 2.352], "birefringence": 0.443, "reflectance_below_the_gap": 0.143, "electronic_polarisability_Å3_per_formula_unit": 20.6, "electronic_permittivity_tensor": [[5.53, 0, 0], [0, 5.53, 0], [0, 0, 3.64]], "born_charges_e": [{"site": "Mg", "mean": 2.32, "tensor": [[1.96, 0, 0], [0, 1.96, 0], [0, 0, 3.05]]}, {"site": "Pt", "mean": 3.12, "tensor": [[2.86, 0, 0], [0, 5.17, 0.92], [0, 0.51, 1.34]]}, {"site": "O1", "mean": -1.75, "tensor": [[-2.34, 0, 0], [0, -2.34, 0], [0, 0, -0.58]]}, {"site": "O2", "mean": -1.75, "tensor": [[-1.54, -0.58, -0.45], [-0.58, -2.22, 0.26], [-0.49, 0.28, -1.5]]}]}, "ground_state": {"method": "r²SCAN", "program": "dft", "energy_above_hull_meV_per_atom": 27, "magnetic_order": "none"}, "run_times": {"this_property": ["HSE06 single point (13 atoms, 3×3×3 k-mesh): 10 s on 16 vCPUs (Intel Xeon).", "HSE06 DFPT permittivity and Born charges with their ground state (13 atoms, 3×3×3 k-mesh, further k-points of its own for the field's response): 39 s on 16 vCPUs (Intel Xeon).", "Together these used 13 vCPU-minutes."]}}